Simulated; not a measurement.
{"formula": "YFe2Al3", "space_group": "Cmcm", "property": "orbital make-up of the electronic states", "method": {"name": "r²SCAN, with Löwdin's projections of the states", "program": "our DFT code", "known_error": "In our tests on 61 crystals, our DFT code and VASP agreed within 0.05 eV on a centre and 1 point on a share nine times in ten, but another choice of orbitals often changes a share by 10 to 60% of itself, and typically moves a centre by 0.1 eV, or by 0.3 for an early metal's d and 0.7 for a metal's p."}, "notes": ["Our DFT code projects the states on free atoms' orbitals, made orthogonal by Löwdin's method, and our own script averages over energy, so counts and shares are approximate.", "A shell's centre is the mean energy of the middle 80% of its filled states, over all its element's atoms, and its marks are the means around their 10% and 90% points. Its count includes its share of the bonds, so a formally empty shell has one too.", "Energies are from the Fermi level, and states are counted down to −12 eV, or −17 for Y 4d and Al 3p. A shell may have gaps between its marks, so its centre is a mean and needn't be a level. Weight in a distant band can pull a mark far out, and the centre too.", "Densities of states are of both spins, and are converged to about 5%, except beside narrow peaks and in dips. Those at the Fermi level are averaged over about 0.1 eV, so beside a steep edge they take in its tail.", "The rest of the states lies in shells that aren't named, such as most elements' outer s, or in no orbital, as between the atoms. Most metals' empty p shells aren't projected on, so their neighbours' counts and shares take in part of that weight.", "The d shell of Y is wide enough to take in part of the neighbours' states, so its weight in the filled states and at the Fermi level can be too high.", "The remaining notes are on the crystal's structure and ground state.", "r²SCAN puts the magnetic metals Cr, Fe and Co too low in energy beside many of their compounds, so one that has been made can seem unstable, most of all where that element is among its competing phases.", "r²SCAN can give a metal moments that are too large, or that the real one lacks, and can choose the wrong order."], "caution": "The crystal's structure or ground state is in some doubt; see the notes after the results.", "values": {"filled_shells": {"Y 4d": {"electrons_per_atom": 2.1, "centre_eV": -2.05, "lower_mark_eV": -5.7, "upper_mark_eV": -0.4}, "Fe 3d": {"electrons_per_atom": 6.9, "centre_eV": -2.19, "lower_mark_eV": -3.9, "upper_mark_eV": -0.6}, "Al 3p": {"electrons_per_atom": 2.4, "centre_eV": -3.19, "lower_mark_eV": -6.8, "upper_mark_eV": -0.8}}, "states_at_the_fermi_level_per_eV_per_atom": 0.37, "mean_states_per_eV_per_atom_in_ranges_from_the_fermi_level": {"−1.5 to 0 eV": 0.78, "−0.3 to 0 eV": 0.43, "0 to 0.3 eV": 0.45, "0 to 1.5 eV": 0.52}, "shares_at_the_fermi_level_percent": {"Fe 3d": 47, "Al 3p": 22, "Y 4d": 22, "the rest": 8}, "states_at_the_fermi_level_per_eV_per_atom_of_its_element": {"Y 4d": 0.48, "Fe 3d": 0.52, "Al 3p": 0.16}}, "structure": {"cell": {"a": 9.643, "b": 8.248, "c": 5.047}, "sites": [["Y", "4c", 0, 0.1613, 0.25], ["Fe", "8e", 0.2786, 0, 0], ["Al", "4c", 0, 0.5413, 0.25], ["Al", "8g", 0.1945, 0.7662, 0.25]], "relaxed_in": "r²SCAN", "starting_structure": "a calculated one from the Alexandria database"}, "ground_state": {"method": "r²SCAN", "program": "our DFT code", "energy_above_hull_meV_per_atom": 95, "magnetic_order": "ferromagnetic", "kind_of_order_is_decided_in_this_method": false}, "notes_on_the_results": {"notes": ["Within 1.5 eV of the Fermi level the density of states, per eV and atom and averaged over about 0.1 eV, is highest (1.01) at −0.50 eV. Within 1.5 eV of the Fermi level it is lowest (0.36) at −0.05 eV.", "The remaining notes are on the crystal's structure and ground state.", "The magnetic order is undecided, since the lowest states are too close to rank with confidence."]}, "run_times": {"this_property": ["Our DFT code, r²SCAN single point with density of states (12 atoms, 252 k-points, 1,573-point k-mesh for the density of states, spin-polarised): 54 s on 16 vCPUs (AMD EPYC)."]}}